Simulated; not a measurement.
{"formula": "CaAg4Sb2", "space_group": "R-3m", "property": "optical response and colour of a metal", "method": {"name": "r²SCAN", "program": "dft", "known_error": "In our tests on 21 metals, its reflectance near 633 nm missed the measured one by 4 percentage points in the median, but by 19 to 28 in copper, TiN and AuAl₂, and in an earlier test by 38 in VN."}, "notes": ["The spectrum is that of independent particles, without local fields or spin–orbit coupling. The free electrons' damping isn't calculated, but taken as 0.1 eV. The transitions between bands are smeared by 0.1 eV, and their lifetimes, which would smooth peaks and dips, are left out.", "A reflectance is a flat surface's at normal incidence, and the colour is that of its mirror reflection in daylight. They and ε are means over polarisations. The film is free-standing and has that mean ε, and the sunlight is AM1.5G. The sphere is far smaller than the wavelength, and a value for a range is a mean over photon energy. The dip is the lowest clear local minimum from 390 to 750 nm, and its place is only rough.", "r²SCAN puts the filled d bands of Ag too high, so any transitions from them begin too low, in a true metal by some tenths of an eV.", "The lowest plasmon is taken as the first energy at which ε₁ rises through zero with an ε₂ under 2, or under 5 if that zero is sharp. The strongest peak of energy loss can lie far higher. Over 8 eV ε₁ often grazes zero, so the plasmon can be many eV wide, and another zero could have counted. Its energy hasn't been tested against measurement."], "values": {"unscreened_plasma_energy_of_free_electrons_eV": 2.51, "least_unscreened_plasma_energy_over_polarisations_eV": 2.44, "polarisation_of_plasmon_and_onset": "none, as they are those of the mean ε", "lowest_plasmon_eV": 10.92, "interband_onset_eV": null, "reflectance_percent": {"450 nm": 46, "550 nm": 53, "633 nm": 54, "650 nm": 53}, "permittivity_at_633_nm": {"ε1": 15, "ε2": 27}, "dip_in_reflectance": {"wavelength_nm": 460, "reflectance_percent": 46}, "interband_ε2": {"0.5 eV": 8.2, "0.75 eV": 3.1, "1 eV": 1.4, "1.25 eV": 3.9, "1.5 eV": 8.2, "2 eV": 27, "3 eV": 15, "5 eV": 6.5}, "colour_CIELAB": {"L*": 78, "a*": -1, "b*": 6, "C*": 6}, "sunlight_absorbed_by_an_opaque_piece_percent": 54, "daylight_through_a_10_nm_film_percent": 19, "width_of_hyperbolic_range_eV": 0.0, "absorption_of_a_small_sphere_in_water_um2_per_um3": {"400 to 700 nm": 12, "700 to 1350 nm": 1.4}, "mean_interband_ε2_from_800_to_2500_nm": 4.2}, "structure": {"cell": {"a": 4.72, "c": 24.356}, "sites": [["Ca", "3a", 0, 0, 0], ["Ag", "6c", 0, 0, 0.1429], ["Ag", "6c", 0, 0, 0.4342], ["Sb", "6c", 0, 0, 0.2596]], "relaxed_in": "r²SCAN", "starting_structure": "a guess, made by putting other elements into another crystal's structure, and relaxing or resizing it with learned potentials"}, "ground_state": {"method": "r²SCAN", "program": "dft", "energy_above_hull_meV_per_atom": 22, "magnetic_order": "none"}, "notes_on_the_results": {"notes": ["The free electrons' plasma energy is 2.51 eV (2.5 across c and 2.4 along c). The mean ε₁ first rises through zero at 0.65 eV, but with an ε₂ of 6.8 that is too damped to count as a plasmon. The lowest zero that is sharp, or has little loss, is the plasmon at 10.92 eV.", "Up to 8 eV, the mean ε₂ of the transitions between bands has a local peak of 27 at 2.0 eV. It is already over 1 at 0.3 eV, the lowest energy that is looked at, so no onset is given. A clear window, in which it stays under 1 just above the plasmon, is looked for only where the plasmon lies under 5 eV.", "Between 0.5 and 5 eV, a small sphere of it in water absorbs with its most prominent peak at 0.66 eV, where its cross-section for each volume is 6.8 μm² per μm³ and ε is −1.0 + 7.6i for the polarisation that absorbs most. By 5 eV that cross-section has risen further, to 83. The sphere's plasmon needs ε₁ near −3.5 and a small ε₂.", "From 0.58 eV to 0.67 eV, ε₁ is negative for one polarisation and positive for another. But to count as hyperbolic it has to be larger in size than ε₂ in both, and no such range is 0.05 eV wide. Within that stretch it comes nearest at 0.61 eV, where ε is −3.9 + 9.7i across c and 2.0 + 4.2i along c."]}, "run_times": {"this_property": ["r²SCAN single point with independent-particle optics (7 atoms, 400 k-points, 109 bands, k·p interpolation between the k-points): 56 s on 4 vCPUs (AMD EPYC)."]}}